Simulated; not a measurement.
{"formula": "Nb3In", "space_group": "Pm-3n", "property": "surface energy and work function", "of": {"face": "(2 1 1)", "termination": "Nb, with NbIn at 0.54 Å beneath it as cut"}, "method": {"name": "r²SCAN on a slab", "program": "dft", "known_error": "In our r²SCAN tests, work functions were 0.2 eV too low on average and up to 0.7 (37 faces of 16 crystals), and five elements' mean surface energies within 21% of measurement; compounds' are untested."}, "notes": ["The surface stress is rough: in our test on one face of a metal, it went from 0.8 to 1.9 N/m with the mesh and the thickness.", "The cut breaks 29.0 Nb–Nb (2.65 to 3.25 Å) and 23.2 Nb–In (2.97 Å) bonds per nm², for the two new faces together.", "The slab is bare and stoichiometric. A learned potential (PET-OMat) chose its cut and starting positions, from which r²SCAN relaxed it. A reconstruction may have been missed, and no other thickness was tried.", "The remaining notes are on the crystal's structure and ground state.", "A real form can lie above another if it is made at high pressure or temperature. DFT can also misrank two forms, as r²SCAN puts rutile above anatase, and hcp Co above bcc."], "structure": {"cell": {"a": 5.306}, "sites": [["Nb", "6c", 0.25, 0, 0.5], ["In", "2a", 0, 0, 0]], "relaxed_in": "r²SCAN", "starting_structure": "a measured one from the Crystallography Open Database", "slab": {"atoms": 40, "thickness_A": 10.8, "surface_cell": {"a": 7.5, "b": 9.19, "gamma": 90.0}}}, "values": {"surface_energy_J_per_m2": 1.92, "work_function_eV": 4.01, "tensile_surface_stress_averaged_over_directions_N_per_m": 1.6, "outer_atoms_move_out_from_slab_middle_A": {"Nb": -0.33}}, "ground_state": {"method": "r²SCAN", "program": "dft", "energy_above_hull_meV_per_atom": 33, "magnetic_order": "none"}, "notes_on_the_results": {"notes": ["The remaining notes are on the crystal's structure and ground state.", "The crystal lies 33 meV per atom above another structure of this formula, one from Alexandria in space group P4/mmm."]}, "run_times": {"this_property": ["The learned potential PET-OMat, screening and relaxations of candidate slabs, 3 runs (at most 112 atoms): from 54 s (1 face) to 2.1 min (8 faces) on 16 vCPUs, summing to 4.0 min.", "r²SCAN relaxation in a fixed cell, 6 runs (cell with vacuum): from 3.5 min (24 atoms, 35 k-points, 5 steps) to 15 min (48 atoms, 21 k-points, 6 steps) on 16 vCPUs, summing to 45 min.", "r²SCAN single point, 8 runs: from 41 s (16 atoms, 832 k-points) to 4.5 min (48 atoms, 44 k-points, cell with vacuum) on 16 vCPUs, summing to 15 min.", "r²SCAN single point, 3 runs (8 atoms): from 33 s (1,573 k-points) to 2.8 min (1,440 k-points) on 4 vCPUs (Intel Xeon), summing to 4.9 min.", "Together these used 17 vCPU-hours.", "These runs were for 6 cuts of its faces together."]}}